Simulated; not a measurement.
{"formula": "PON", "space_group": "Cc", "property": "relaxed structure and formation energy", "method": {"name": "r²SCAN", "program": "dft", "known_error": "On oxides and halides in our tests, it missed measured formation enthalpies by 0.07 eV per atom and volumes by 1% on average. Its competing phases and elements may have used any of our builds. Put on one zero, their energies agreed within 0.13 meV per atom in nine of ten, but about one magnetic run in fifty ended in another state."}, "notes": ["A learned potential took the relaxation's first steps, and DFT finished it. No distortion of lower symmetry was looked for, except any that an order of spins or orbitals brings, so the crystal may be unstable against one.", "The hull is built from a list of measured and predicted phases of these elements, in the same method. Most of those were relaxed by a learned potential and then loosely by DFT, which in a few left the potential's cell as it was.", "The formation energy is relative to black P (measured enthalpies usually start from red P or else from white P, which lies higher), O₂ molecules and N₂ molecules.", "The relaxed crystal is itself among the listed phases, one from the Materials Project.", "The gap in r²SCAN is typically 20 to 30% too narrow, by our tests."], "values": {"formation_energy_eV_per_atom": -1.28, "energy_above_hull_meV_per_atom": 0, "cohesive_energy_eV_per_atom": 4.95, "band_gap_eV": 5.77, "gap_is_direct": false, "least_direct_gap_eV": 6.31, "density_g_per_cm3": 2.69, "volume_Å3_per_atom": 12.55, "magnetic_order": "none", "dimensions_of_bonding": 3, "is_polar": true, "nearest_neighbours_Å": {"P–N": 1.56, "P–O": 1.6}, "neighbours": {"P": "2 N at 1.56 Å and 2 O at 1.60 Å", "O": "2 P at 1.60 Å (134° apart)", "N": "2 P at 1.56 Å (135° apart)"}, "lowest_mixture_of_other_formulas": [{"formula": "P4ON6", "space_group": "Pnnm", "share_of_atoms": 0.611, "formation_energy_eV_per_atom": -0.661, "structure_is_from": "the Materials Project"}, {"formula": "P2O5", "space_group": "Pnma", "share_of_atoms": 0.389, "formation_energy_eV_per_atom": -2.118, "structure_is_from": "the Materials Project"}], "energy_above_that_mixture_meV_per_atom": -53}, "measured": ["Measured on PNO (alloy, I-42d): formation enthalpy -371.7 kJ/mol (298 K, high-temperature solution calorimetry in sodium molybdate melt).", "Measured on PNO (alloy, I-42d): formation enthalpy -371.7 kJ/mol, or -1.284 eV/atom (298 K, high-temperature solution calorimetry in sodium molybdate melt)."], "structure": {"cell": {"a": 6.555, "b": 6.573, "c": 4.619, "beta": 130.81}, "sites": [["P", "4a", 0, 0.1399, 0], ["O", "4a", 0.0717, 0.0609, 0.7476], ["N", "4a", 0.1921, 0.3201, 0.2515]], "relaxed_in": "r²SCAN", "before_relaxation": {"source": "a calculated one from the Alexandria database", "space_group": "Cc", "cell": {"a": 6.667, "b": 6.678, "c": 4.678, "beta": 131.17}, "sites": [["P", "4a", 0, 0.1402, 0], ["O", "4a", 0.0691, 0.0581, 0.7484], ["N", "4a", 0.1947, 0.317, 0.2508]]}}, "notes_on_the_results": {"notes": ["Through its 2 O and 2 N, P shares corners with 4 P (P–N/O–P 134 to 135°).", "Another structure of this formula, one from the Materials Project in space group I2_12_12_1, lies 3 meV per atom below the crystal, which counts as a tie, and has nearly the same volume.", "No moments survive from a start with parallel spins.", "The band gap is indirect, from the zone-boundary point k = (0, 1, 0) to Γ. The least direct gap lies at Γ. Here k is in the reciprocal axes of the conventional cell."]}, "run_times": {"relaxation_and_ground_state": ["The learned potential PET-MAD, first guess at the structure, which DFT may not use (6 atoms): 10 s on 4 vCPUs (AMD EPYC).", "r²SCAN single point, 2 runs (6 atoms): 6 s (5×5×5 k-mesh, spin-polarised) and 8 s (8×8×8 k-mesh) on 4 vCPUs (AMD EPYC).", "r²SCAN relaxation (6 atoms, 5×5×5 k-mesh, 7 steps): 8 s on 4 vCPUs (AMD EPYC).", "r²SCAN single point with band energies, 3 runs (6 atoms, 5×5×5 k-mesh): from 4 s (bands at 19 k-points) to 7 s (bands at 239 k-points) on 4 vCPUs (AMD EPYC), summing to 15 s.", "Together these used 3.1 vCPU-minutes."]}}